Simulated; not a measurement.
{"formula": "Sr6Bi2SbN", "space_group": "P2_1/c", "property": "Bader charges", "method": {"name": "r²SCAN+rVV10, with Bader's analysis of the density", "program": "our DFT code", "known_error": "In our tests on over 100 crystals, our DFT code's and VASP's mean charges of an element differed by 0.01 e in the median, and by about 0.3 e at most, in perchlorates, where our DFT code's match a calculation with all the electrons."}, "notes": ["A Bader charge is not an oxidation state: in a salt it's usually smaller, and in an alloy it also counts how the atoms share the space.", "Our own script averages the atoms' charges, and gives any maximum of the density on a bond between two like atoms of a non-metal or metalloid to those atoms.", "The values leave out spin–orbit coupling.", "The remaining notes are on the crystal's structure and ground state.", "Without spin–orbit coupling, the gap in r²SCAN+rVV10 of a compound of Pb, Bi or Po can be far wider than the real one, as it is in PbTe and Bi₂Te₃.", "With spin–orbit coupling a gap in r²SCAN+rVV10 is usually too narrow, so it needn't be nearer the real one than the gap without."], "values": {"mean_charges_e": {"Sr": 1.36, "Bi": -2.03, "Sb": -2.05, "N": -2.08}, "mean_basin_volumes_Å3": {"Sr": 22.9, "Bi": 66.9, "Sb": 55.3, "N": 24.8}}, "structure": {"cell": {"a": 7.754, "b": 8.151, "c": 13.561, "beta": 124.93}, "sites": [["Sr", "4e", 0.1713, 0.1754, 0.4526], ["Sr", "4e", 0.2774, 0.72, 0.4482], ["Sr", "4e", 0.3699, 0.0356, 0.2742], ["Bi", "4e", 0.2321, 0.0634, 0.7497], ["Sb", "2a", 0, 0, 0], ["N", "2d", 0.5, 0, 0.5]], "relaxed_in": "r²SCAN+rVV10", "starting_structure": "a calculated one from the Alexandria database"}, "ground_state": {"method": "r²SCAN+rVV10", "program": "our DFT code", "energy_above_hull_meV_per_atom": 116, "magnetic_order": "none"}, "run_times": {"this_property": ["Our DFT code, r²SCAN+rVV10 single point with Bader charges (20 atoms, 60 k-points): 28 s on 16 vCPUs (AMD EPYC)."]}}